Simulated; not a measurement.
{"formula": "Mn2FeC", "space_group": "P2_1/c", "property": "electric field gradients and quadrupole couplings", "method": {"name": "r²SCAN", "program": "dft", "known_error": "In our tests on 74 crystals, none a known magnet or with a U, 83 quadrupole couplings lay typically 10% from the measured ones, but small ones can be far off, and in four salts with nearly degenerate d orbitals Fe's Mössbauer splittings were mostly 1.6 to 3 times too large."}, "notes": ["The gradients are for atoms at rest. Vzz is the tensor's principal value of largest size. A coupling is the size of eQVzz/h, for the isotope's tabulated quadrupole moment Q (Stone, IAEA, INDC(NDS)-0833, 2021). A site's number counts its element's sites in the structure's order.", "The gradients are those of the magnetic state, whose order, uneven filling of the orbitals or slight distortion can give a site a gradient or an asymmetry that the structure's symmetry forbids. Where it makes a site's atoms differ, the largest is given. An NQR line leaves out the hyperfine field of that order, which would split it.", "The remaining notes are on the crystal's structure and ground state.", "r²SCAN puts the magnetic metals Cr, Fe and Co too low in energy beside many of their compounds, so one that has been made can seem unstable, most of all where that element is among its competing phases.", "A non-collinear magnetic order, of which none was calculated, may be lower.", "r²SCAN can give a metal moments that are too large, or that the real one lacks, and can choose the wrong order."], "caution": "Some of these results are doubtful; see the notes after them.", "structure": {"cell": {"a": 4.642, "b": 5.137, "c": 8.28, "beta": 123.3}, "sites": [["Mn", "4e", 0.1124, 0.1917, 0.4435], ["Mn", "4e", 0.2535, 0.6733, 0.4207], ["Fe", "4e", 0.431, 0.0465, 0.2541], ["C", "4e", 0.1845, 0.1261, 0.7336]], "relaxed_in": "r²SCAN", "starting_structure": "a calculated one from the Open Quantum Materials Database"}, "values": {"sites": {"Mn1": {"Vzz_1e21_V_per_m2": 3.51, "asymmetry": 0.59, "Vzz_axis": "at 79° to its shortest bond (to C)", "isotope": "55Mn", "quadrupole_coupling_size_MHz": 28.0, "highest_NQR_line_MHz": 7.93}, "Mn2": {"Vzz_1e21_V_per_m2": -3.81, "asymmetry": 0.74, "Vzz_axis": "at 29° to its shortest bond (to C)", "isotope": "55Mn", "quadrupole_coupling_size_MHz": 30.4, "highest_NQR_line_MHz": 8.41}, "Fe": {"Vzz_1e21_V_per_m2": -5.47, "asymmetry": 0.31}, "C": {"Vzz_1e21_V_per_m2": -1.13, "asymmetry": 0.96}}}, "ground_state": {"method": "r²SCAN", "program": "dft", "energy_above_hull_meV_per_atom": 121, "magnetic_order": "ferrimagnetic"}, "notes_on_the_results": {"notes": ["By Löwdin's projections, Mn1's d orbitals hold 5.73 electrons, and dxy + dx²−y² − (dxz + dyz)/2 − dz² is +0.04, with z along the axis of Vzz; Mn2's d orbitals hold 5.67 electrons, and dxy + dx²−y² − (dxz + dyz)/2 − dz² is −0.09, with z along the axis of Vzz. These counts move charge from anions to cations, so they compare only between sites with like neighbours, and to about 0.03 electron. A positive imbalance makes Vzz more positive, but uneven p orbitals, which aren't counted, often outweigh it.", "At Fe and C, a coarser mesh of k-points may change the gradient by up to a quarter, or by 0.04 × 10²¹ V/m² where it is small.", "Where the asymmetry is near 1, Vzz's sign and axis say little.", "The remaining notes are on the crystal's structure and ground state.", "The crystal's relaxation began in space group Pnma with 16 atoms in the primitive cell, and didn't keep that symmetry."]}, "run_times": {"this_property": ["r²SCAN single point with electric field gradients, 2 runs (16 atoms, spin-polarised): 70 s (560 k-points) and 3.6 min (1,134 k-points) on 16 vCPUs (AMD EPYC).", "r²SCAN single point (16 atoms, 560 k-points, spin-polarised): 93 s on 16 vCPUs (AMD EPYC).", "Together these used 1.7 vCPU-hours."]}}